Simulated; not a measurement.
{"property": "adsorption energy", "adsorbate": "C4F6", "adsorbate_name": "hexafluorobutadiene", "adsorbate_formula": "C4F6", "surface": "bare θ-TaN(0001), ending in Ta", "series": ["Adsorption of the fluorocarbons on bare θ-TaN(0001), ending in Ta, changing the carbon frame"], "definition": "The energy of the slab with one adsorbate, less those of the relaxed clean slab and the free adsorbate, so that a negative one means binding. It has no zero-point, thermal or spin–orbit term.", "method": "Plane-wave PAW DFT, with a dipole correction and Gaussian smearing of 0.2 eV, extrapolated to none. r²SCAN+rVV10 relaxed the slabs at a cutoff of 570 eV with a shifted 2×2 mesh, and their energies are single points with a shifted 3×3 mesh. rev-vdW-DF2 and vdW-DF2 each relaxed the lowest structure and its references again, with no search of its own (so a looser form may be lower in it) and with the slab scaled to its own lattice, at 510 eV (570 for vdW-DF2). The free adsorbate is in a box, at Γ with 0.01 eV of smearing, relaxed from a conformer that the learned potential OrbMol chose. The DFT code's cutoffs are the middle of a smooth edge, and its single points have its search for lower electronic states. The slab's runs have no spin.", "slab": "The slab was cut from the bulk crystal, with 7 atomic layers, and Ta outermost on both sides. The lowest 3 are held at the bulk's places. Its cell has 48 Ta and 36 N, and one adsorbate on one side, which is 1.12 per nm².", "search": "The learned potential PET-MAD with D3 and another learned potential proposed poses from 240 starts and 64 further moves. DFT took a few steps in 15 trials, and went on to relax 6. The search was for the whole molecule, and didn't look for its reactions, whose products may lie much lower. Whichever whole structure was lowest was relaxed further, with a tolerance of 0.005 eV/Å, and 1 that then reacted was dropped, with any similar ones. Starts were put in contact, so a barrier may lie between the gas and a structure here.", "known_errors": "Against 5 measured energies of small molecules on RuO₂, IrO₂ and TiN, r²SCAN+rVV10 failed our check. It missed them by 0.47 eV on average (41% of their mean), mostly binding too strongly. The other methods' errors in the energies were 31% in rev-vdW-DF2, 17% in vdW-DF2 and 36% in RPBE. None of those adsorbates split or took the slab's atoms. Against the RPA on its own structures, on Cu, Ru, Mo and TiN, r²SCAN+rVV10 bound molecules more strongly by 0.42 eV on average (44%, in 38 cases), and atoms and radicals by 0.45 eV (12%, in 17). rev-vdW-DF2 did so by 21% and 13%. In 70 random cases, two searches that were at least as thorough as this one differed by over 0.05 eV in five (by up to 1.2 eV, or about 50%), and in a sixth only one of them found a minimum with the molecule whole. So a lower structure is missed in a few per cent or more. In 25 cases, 1.3 to 2 times the area moved the energy by 0.02 eV on average (1%), and 0.19 at most. On ten metallic faces two more held layers moved CO's and O's energies by 0.06 eV on average (2%), and by 0.13 at most.", "notes": ["θ-TaN has the structure of WC, and isn't the usual hexagonal phase, ε. Barrier films are mostly cubic or amorphous.", "The energies here count from a higher, metastable form."], "outcome": "Each start reacted when DFT relaxed it, or ended in or near a structure that reacted when it was relaxed further, so there is no value for the whole adsorbate. The rest is for the lowest product of those starts or of the same at other sites, which needn't be the lowest that there is.", "energy_of_that_product_eV": {"r²SCAN+rVV10": -14.64, "rev-vdW-DF2": -13.56, "vdW-DF2": -13.3}, "agreement": "The 3 functionals agree on the sign. They span 1.34 eV, or 9% of r²SCAN+rVV10's value.", "in_r²SCAN+rVV10": {"geometry": {"about": "A bond here is a distance within 0.4 Å of the sum of two covalent radii, or 0.3 Å with H.", "binding": "It is split into 4 × F (bonded to the surface's Ta) and C4F2 (bonded to the surface's Ta). Within the adsorbate 4 C–F bonds opened.", "bonds_to_the_surface": {"adsorbate C (which had bonds to 1 C and 2 F) to surface Ta (which had 3 N among its neighbours)": {"ang": [2.0, 2.22, 2.3, 2.31, 2.33, 2.59], "bond_index_ICOBI": [1.05, 0.61, 0.37, 0.4, 0.34, 0.3]}, "adsorbate F (which had bonds to 1 C) to surface Ta (which had 3 N among its neighbours)": {"ang": [1.88, 1.89, 2.17, 2.17, 2.18, 2.19, 2.2, 2.22], "bond_index_ICOBI": [0.83, 0.81, 0.3, 0.3, 0.29, 0.29, 0.28, 0.27]}, "adsorbate C (which had bonds to 2 C and 1 F) to surface Ta (which had 3 N among its neighbours)": {"ang": [2.21, 2.22, 2.35, 2.36], "bond_index_ICOBI": [0.46, 0.47, 0.33, 0.34]}}, "height_of_its_lowest_F_over_the_outermost_Ta_ang": 1.32, "its_most_changed_bonds_free_and_adsorbed_ang": {"C–C": [[1.333, 1.437], [1.333, 1.382], [1.437, 1.439]], "C–F": [[1.309, 1.372], [1.349, 1.336]]}, "largest_move_in_the_slab_but_for_H_ang": {"Ta": 0.22}, "shortest_distance_to_its_periodic_images_ang": 3.29}, "rVV10's_term_within_the_whole_eV": -0.74, "bader_charges_e": {"net_on_the_adsorbate's_atoms": -5.42, "at_its_closest_bonds_before_and_after": {"adsorbate C (which had bonds to 2 C and 1 F)": [0.71, -0.7], "adsorbate F (which had bonds to 1 C)": [-0.66, -0.68], "adsorbate C (which had bonds to 1 C and 2 F)": [1.26, -0.89], "surface Ta (which had 3 N among its neighbours)": [0.79, 1.35]}}, "dipole_of_the_free_adsorbate_debye": 1.0, "work_function_clean_and_covered_eV": [5.23, 5.51], "d_band_centre_of_the_clean_site_from_the_fermi_level_eV": {"Ta": 1.42}, "other_relaxed_structures": [{"binding": "It is split into C4F3 (bonded to the surface's Ta) and 3 × F (bonded to the surface's Ta). Within the adsorbate 3 C–F bonds opened.", "energy_from_the_same_zero_eV": -13.36}], "structure": {"about": "In Å, from the slab's nearest atom, with z along the outward normal.", "cell_ang": [[10.15, 0.0, 0.0], [-5.075, 8.79, 0.0], [0.0, 0.0, 30.0]], "adsorbate": ["F -0.11 -0.15 1.87", "C -3.09 0.28 1.29", "F -1.76 -3.00 1.13", "C -3.46 -0.86 1.97", "F -2.90 -1.35 3.08", "C -4.57 -1.47 1.28", "F -5.24 2.99 1.85", "C -6.00 -1.41 1.34", "F -6.58 -1.37 2.58", "F -4.34 -4.45 1.14"], "nearest_atoms_of_the_slab": ["Ta 0.00 0.00 0.00", "Ta -5.19 2.96 -0.04", "Ta -2.63 1.51 -0.22", "Ta -2.64 -4.45 -0.22", "Ta -5.20 -5.89 -0.23", "Ta -5.22 -2.97 -0.21", "Ta -0.03 -2.91 -0.22", "Ta -2.70 -1.48 -0.17", "Ta -5.17 0.03 -0.24", "Ta -7.62 -1.49 -0.19", "N -1.78 -2.94 -1.63", "N -4.32 -4.42 -1.64", "N -4.34 -1.46 -1.64", "N -1.80 0.01 -1.62", "N -4.33 1.49 -1.67", "N -6.86 0.00 -1.67", "N -6.87 -2.92 -1.67", "Ta -7.72 1.51 -0.24", "Ta -2.68 4.37 -0.24", "N 0.74 -1.47 -1.64", "N -6.87 2.93 -1.66"]}}, "as_the_other_functionals_relaxed_it": {"rev-vdW-DF2": {"lattice_longer_by_percent": 0.3, "bond_from_its_C_to_Ta_ang": 2.01}, "vdW-DF2": {"lattice_longer_by_percent": 2.7, "bond_from_its_C_to_Ta_ang": 2.04}}, "orbital_levels_from_the_vacuum_eV": {"about": "An empty level within 1.2 eV of the vacuum is left out.", "r²SCAN+rVV10": {"free_adsorbate": {"highest_filled": -6.39, "lowest_empty": -1.8}}}, "runs_below": "They are those on the slab with its adsorbate, and any that ran out of memory. The references' had like inputs, and are left out with their warnings. The first steps were stopped after six on purpose, which the DFT code can call a failure.", "run_times": ["relaxations with a learned potential, and not DFT (94 atoms): 30 s on one shared H100.", "search for poses with the learned potential PET-MAD-S 1.6.0 and D3 (94 atoms): 1,228 s on 16 vCPUs (AMD EPYC).", "r²SCAN+rVV10 first steps from several poses in the DFT code, 6 runs (94 atoms): 278 to 3,108 s each on 8 vCPUs (AMD EPYC, Intel Xeon).", "r²SCAN+rVV10 relaxation, 6 runs (94 atoms): 996 to 2,151 s each on 8 vCPUs (AMD EPYC, Intel Xeon).", "run in the DFT code that needed more memory, 3 runs: 762 to 3,296 s each on 8 vCPUs (AMD EPYC, Intel Xeon).", "r²SCAN+rVV10 single point, 2 runs (94 atoms): 413 to 493 s each on 16 vCPUs (AMD EPYC).", "r²SCAN+rVV10 single point, 2 runs (94 atoms): 658 to 725 s each on 8 vCPUs (AMD EPYC).", "rev-vdW-DF2 relaxation (94 atoms): 204 s on 8 vCPUs (AMD EPYC).", "rev-vdW-DF2 single point (94 atoms): 188 s on 8 vCPUs (AMD EPYC).", "vdW-DF2 relaxation (94 atoms): 241 s on 8 vCPUs (AMD EPYC).", "vdW-DF2 single point (94 atoms): 217 s on 8 vCPUs (AMD EPYC)."]}